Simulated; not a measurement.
{"formula": "Fe13Pt3", "space_group": "Amm2", "property": "magnetocrystalline anisotropy and orbital moments", "method": {"name": "r²SCAN with spin–orbit coupling, in the projected form, by second variation, summed by tetrahedra, without the spins' canting", "program": "dft", "known_error": "On 20 ferromagnetic metals in our tests, given their measured structures and orders, it had the measured easy direction for 16 and the anisotropy constant within a factor of two for 10, but another order can reverse its sign. r²SCAN has no unique form for spins that can tilt. On 60 random magnets with small cells, in the DFT code but with smearing, older PAW data and coarser k-meshes, the spin–orbit part in its multicollinear form, which we trust less, differed from the projected form's by a median of 21%, and had the other sign for 6."}, "notes": ["The anisotropy field is 2K/M, the magnetic hardness is √(K/μ₀M²), and the bound on the energy product is for a coercivity as large as that field.", "With so heavy an element, second variation can be a third off a self-consistent result.", "The anisotropy is for 0 K, and includes the dipolar energy. We haven't tested the orbital moments against measurements.", "An element's sites are numbered as they come in the structure.", "The remaining notes are on the crystal's structure and ground state.", "r²SCAN puts the magnetic metals Cr, Fe and Co too low in energy beside many of their compounds, so one that has been made can seem unstable, most of all where that element is among its competing phases.", "r²SCAN can give a metal moments that are too large, or that the real one lacks, and can choose the wrong order."], "structure": {"cell": {"a": 5.805, "b": 8.323, "c": 8.376}, "sites": [["Fe", "2a", 0, 0, -0.0015], ["Fe", "2a", 0, 0, 0.4836], ["Fe", "2b", 0.5, 0, 0], ["Fe", "4c", 0.2446, 0, 0.2344], ["Fe", "4d", 0, 0.2391, 0.2406], ["Fe", "4e", 0.5, 0.2449, 0.2391], ["Fe", "8f", 0.2458, 0.2471, 0.9918], ["Pt", "2b", 0.5, 0, 0.4745], ["Pt", "4c", 0.2446, 0, 0.7477]], "relaxed_in": "r²SCAN", "starting_structure": "a calculated one from the Alexandria database"}, "values": {"anisotropy_constant_MJ_per_m3": 1.08, "anisotropy_energy_meV_per_magnetic_atom": 0.11, "easy_axis": "b", "hard_axis": "a", "direction_is_clear_of_the_k_point_error": true, "anisotropy_field_T": 1.2, "magnetic_hardness_parameter": 0.53, "bound_on_the_energy_product_kJ_per_m3": 975, "spin_magnetisation_T": 2.21, "orbital_moments_μB": {"spins along b": {"Fe1": 0.054, "Fe2": 0.07, "Fe3": 0.06, "Fe4": 0.056, "Fe5": 0.06, "Fe6": 0.062, "Fe7": 0.058, "Pt1": 0.108, "Pt2": 0.109}, "spins along c": {"Fe1": 0.06, "Fe2": 0.051, "Fe3": 0.061, "Fe4": 0.054, "Fe5": 0.059, "Fe6": 0.06, "Fe7": 0.062, "Pt1": 0.118, "Pt2": 0.118}}}, "ground_state": {"method": "r²SCAN", "program": "dft", "energy_above_hull_meV_per_atom": 33, "magnetic_order": "ferromagnetic"}, "notes_on_the_results": {"notes": ["Spin–orbit coupling is added to the collinear state by second variation. In r²SCAN the spin moments within atomic spheres are Fe1 2.93, Fe2 3.03, Fe3 3.00, Fe4 2.85, Fe5 2.99, Fe6 3.04, Fe7 2.95, Pt1 0.51, Pt2 0.54 μB. The magnetic atoms are taken to be those of Fe1, Fe2, Fe3, Fe4, Fe5, Fe6 and Fe7.", "The easiest direction is b. Spins along c cost 0.105 meV per magnetic atom more, and along a, the hardest, 0.192. The barrier between the first two is K = 1.08 MJ/m³, to within about 0.06 from the k-points and how they are summed.", "In meV per magnetic atom, the energy along c less that along b is made of +0.111 from spin–orbit coupling in second variation with smearing, −0.002 from removing the smearing and −0.004 from the dipolar fields between the atoms (without a sample's shape). Half the change in each element's spin–orbit energy is Fe −0.038, Pt +0.172. That splits what two elements cause together equally between them, and would add up to the first part if second order were exact.", "Orbital moments are means over a site's atoms, projected on orthogonalised (Löwdin) atomic orbitals, in second variation, and positive where parallel to the atom's spin.", "The dipolar part is summed over the spin density of the run without spin–orbit coupling. It leaves out each atom's field on itself, taking an atom to be all the points that lie nearest to it.", "In its projected form, r²SCAN sees the spin density only along the direction that is being tested, so a tilt of the spins away from that direction has no exchange field. Symmetry lets the spins cant when they lie along some of these directions. The projected form leaves out the energy of that canting, which can exceed the whole anisotropy, and reverse its sign.", "The finest k-mesh has 6,750 points. The directions' energies are summed on it by tetrahedra, which have no smearing but converge more slowly with the k-mesh. The density, the spin and orbital moments and the elements' shares have a Gaussian smearing of 0.1 eV. The PAW data and the cutoff, of 627 eV, are the defaults of the DFT code."]}, "run_times": {"this_property": ["r²SCAN single point (16 atoms, 250 k-points, spin-polarised): 71 s on 16 vCPUs (Intel Xeon).", "NumPy and SciPy, dipolar sum over the spin density: 7 s on 16 vCPUs (Intel Xeon).", "r²SCAN single point with force-theorem magnetic anisotropy, continued from the converged state, 2 runs (16 atoms, 250 k-points, spin-polarised): 16 min (2,000-point k-mesh for the non-self-consistent bands) and 36 min (6,750-point k-mesh for the non-self-consistent bands) on 16 vCPUs (Intel Xeon).", "Together these used 14 vCPU-hours."]}}